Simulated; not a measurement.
{"formula": "Mg2GaSbO6", "space_group": "R3", "property": "lattice thermal conductivity", "of": {"temperature_K": 300}, "method": {"name": "the phonons' Boltzmann equation with three-phonon, four-phonon and isotope scattering, and wave-like tunnelling between branches, on forces from r²SCAN", "program": "The DFT code, phono3py 4.13 and FourPhonon 1.3, with our own scripts for the force constants", "known_error": "In our test of r²SCAN near 300 K on 44 crystals that are bonded in three dimensions, it lay typically 13% above single crystals' measured values and 50% above polycrystals', and one in ten was off by a factor of 2."}, "notes": ["The conductivity is a mean over directions, for the perfect lattice as it is at 0 K, whether or not that survives to this temperature.", "The force constants were fitted to the forces in 142 randomly displaced supercells, with Born charges found by perturbation theory with r²SCAN.", "The strongest bonds set the cubic forces' share, which says little of a loosely held atom.", "The carriers' medians are weighted by the heat that each mode carries, and that of the free path needn't be the product of the other two. These medians follow whichever modes still carry the heat, so more scattering can raise them.", "Branches are counted from the lowest at each wavevector.", "The phonons' mesh has 1,089 wavevectors, and a listed mode's share of the heat is that of all its equivalent wavevectors together. The modes nearest Γ also stand for the longer waves that the mesh misses, so their shares, and those of the lowest frequencies, depend on the mesh.", "Tunnelling between branches is in the conductivity, and is left out of the shares of the heat and of the medians.", "The crystal is taken as perfectly ordered, and any mixing of its elements on one kind of site, as in a solid solution, would usually lower the conductivity, and greatly if their masses differ widely.", "An element's sites are numbered in the order in which the structure lists them.", "Wavevectors q are in the reciprocal axes of the conventional cell.", "The values leave out spin–orbit coupling.", "The remaining notes are on the crystal's structure and ground state.", "The gap in r²SCAN is typically 20 to 30% too narrow, by our tests."], "structure": {"cell": {"a": 5.124, "c": 13.675}, "sites": [["Mg", "3a", 0, 0, 0], ["Mg", "3a", 0, 0, 0.497], ["Ga", "3a", 0, 0, 0.2114], ["Sb", "3a", 0, 0, 0.7055], ["O", "9b", 0.0425, 0.6858, 0.2749], ["O", "9b", 0.0426, 0.3545, 0.7745]], "relaxed_in": "r²SCAN", "starting_structure": "a calculated one, made by putting other elements into a structure from the Materials Project or the Crystallography Open Database and relaxing it with the learned potential PET-OMat"}, "values": {"conductivity_W_per_m_K": 12, "conductivity_by_axis_W_per_m_K": {"a": 12, "b": 12, "c": 14}, "isotopically_pure_conductivity_W_per_m_K": 13, "conductivity_in_100_nm_grains_W_per_m_K": 6.8, "conductivity_by_axis_within_one_100_nm_grain_W_per_m_K": {"a": 6.7, "b": 6.7, "c": 7.0}, "frequency_below_which_heat_is_carried_in_100_nm_grains_cm-1": {"50%": 107, "90%": 210}, "percent_of_heat_by_the_lowest_three_branches_in_100_nm_grains": 85, "lattice_thermal_diffusivity_mm2_per_s": 4.3, "isochoric_heat_capacity_MJ_per_m3_K": 2.92, "heat_carriers": {"median_free_path_nm": 72, "median_speed_km_per_s": 4.2, "median_lifetime_ps": 14, "percent_of_heat_capacity_that_carries_half_the_heat": 0.56}, "frequency_below_which_heat_is_carried_cm-1": {"50%": 80, "90%": 157}, "percent_of_heat_by_frequency_cm-1": {"0 to 50": 19, "50 to 75": 25, "75 to 100": 20, "100 to 125": 16, "125 to 150": 10, "150 to 175": 3, "175 to 200": 1, "200 to 225": 1, "over 225": 5}, "percent_of_heat_by_branch": {"1": 20, "2": 41, "3": 31, "4": 1, "5": 1, "6": 1, "7 to 30": 5}, "modes_that_carry_the_most_heat": [{"branch": 3, "at": "q = (1/11, 0, 0)", "equivalent_wavevectors": 6, "frequency_cm-1": 53, "speed_km_per_s": 7.7, "lifetime_ps": 51, "percent_of_heat": 8.6}, {"branch": 2, "at": "q = (1/11, 0, 1/3)", "equivalent_wavevectors": 6, "frequency_cm-1": 47, "speed_km_per_s": 4.4, "lifetime_ps": 110, "percent_of_heat": 6.1}, {"branch": 3, "at": "q = (0, 0, 1/3)", "equivalent_wavevectors": 2, "frequency_cm-1": 62, "speed_km_per_s": 7.4, "lifetime_ps": 69, "percent_of_heat": 5.1}, {"branch": 2, "at": "q = (1/11, 0, 0)", "equivalent_wavevectors": 6, "frequency_cm-1": 31, "speed_km_per_s": 4.5, "lifetime_ps": 67, "percent_of_heat": 4.0}, {"branch": 2, "at": "q = (0, 1/11, 1/3)", "equivalent_wavevectors": 6, "frequency_cm-1": 48, "speed_km_per_s": 4.4, "lifetime_ps": 57, "percent_of_heat": 3.3}, {"branch": 3, "at": "q = (1/11, 0, 1/3)", "equivalent_wavevectors": 6, "frequency_cm-1": 80, "speed_km_per_s": 7.2, "lifetime_ps": 16, "percent_of_heat": 2.4}, {"branch": 3, "at": "q = (1/11, 1/11, 0)", "equivalent_wavevectors": 6, "frequency_cm-1": 91, "speed_km_per_s": 7.2, "lifetime_ps": 16, "percent_of_heat": 2.0}, {"branch": 1, "at": "q = (0, 1/11, 1/3)", "equivalent_wavevectors": 6, "frequency_cm-1": 45, "speed_km_per_s": 4.3, "lifetime_ps": 35, "percent_of_heat": 1.9}], "heat_capacity_weighted_anharmonic_linewidth_percent_of_frequency": 1.2, "cubic_forces_at_classical_thermal_displacements_percent_of_harmonic": 14, "four_phonon_percent_of_heat_carrying_phonons_scattering": 4, "tunnelling_percent_of_conductivity": 2}, "ground_state": {"method": "r²SCAN", "program": "dft", "energy_above_hull_meV_per_atom": 28, "magnetic_order": "none"}, "notes_on_the_results": {"notes": ["The conductivity would be 4% higher without four-phonon scattering, and unchanged in the relaxation-time approximation.", "Our own correction for the longest sound waves, which phono3py's mesh samples poorly, gives 15% of the conductivity.", "The grains' walls are taken to scatter every phonon. The conductivity in grains includes 0.29 W/(m K) of tunnelling, which was calculated again with the walls' scattering added to the modes' widths. The values by axis within one grain include tunnelling.", "By the fitted force constants, the lowest optical mode at Γ is 200 cm⁻¹, moving the atoms mostly along c, with 56% of its kinetic energy on Ga, 22% on Mg (12% on Mg1) and 16% on Sb; and the lowest mode of the waves that double the cell, at q = (0, 0, 3/2), is 127 cm⁻¹, moving the atoms mostly perpendicular to c, with 53% of its kinetic energy on Sb, 25% on O (13% on O1 and 12% on O2), 12% on Mg (11% on Mg1) and 10% on Ga. A mode can be low because its atoms are heavy, so these shares needn't show which atom is held most loosely.", "A separate calculation of its harmonic spectrum, by frozen waves, found no imaginary mode at its own wavevectors."]}, "run_times": {"this_property": ["Drawing of randomly displaced supercells: 2 s on 4 vCPUs (Intel Xeon).", "r²SCAN single point, 124 runs: from 5 s (30 atoms, 9 k-points) to 28 s (40 atoms, 12 k-points) on 4 vCPUs, summing to 27 min.", "r²SCAN single point, 22 runs (50 atoms, 12 k-points): 9 to 13 s each on 16 vCPUs (AMD EPYC), summing to 4.0 min.", "r²SCAN DFPT permittivity and Born charges with their ground state (10 atoms, 98 k-points, further k-points of its own for the field's response): 12 s on 4 vCPUs (AMD EPYC).", "phono3py and FourPhonon, phonon Boltzmann transport with three-phonon scattering and randomly sampled four-phonon processes, after a fit of force constants to given forces (10 atoms, 1,089 three-phonon q-points): 6.2 min on 16 vCPUs (AMD EPYC).", "Together these used 4.5 vCPU-hours."]}}